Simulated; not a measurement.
{"formula": "RuPt2", "space_group": "Immm", "property": "plasma frequency and Fermi velocity", "method": {"name": "r²SCAN", "program": "The DFT code and BoltzTraP2 26.3.1", "known_error": "In our tests on 28 metals, its plasma frequencies missed the measured ones by 13% in the median and were mostly too high, most of all in the magnets Fe and FeSn, at 1.7 and 2.6 times the measured."}, "notes": ["BoltzTraP2 interpolated the bands from 5117 irreducible k-points. The sums over the Fermi surface are at 300 K, without spin–orbit coupling. The plasma frequency is Drude's, unscreened. All electrons are taken to have one mean free path λ, which isn't calculated. Correlations that make electrons heavier are left out.", "These are the figures of the magnetic order that is given, and can change much with that order.", "The remaining notes are on the crystal's structure and ground state.", "The magnetic orders were compared without spin–orbit coupling, which is strong on Ru, and can change which is lowest.", "r²SCAN can give a metal moments that are too large, or that the real one lacks, and can choose the wrong order."], "caution": "The crystal's structure or ground state is in some doubt; see the notes after the results.", "values": {"plasma_frequency_eV": 6.78, "rms_fermi_velocity_1e5_m_per_s": 4.61, "resistivity_times_mean_free_path_1e-16_ohm_m2": 5.57, "lowest_plasma_frequency_eV": 6.39, "highest_plasma_frequency_eV": 7.47, "resistivity_times_mean_free_path_along_best_axis_1e-16_ohm_m2": 4.67, "resistivity_times_mean_free_path_along_worst_axis_1e-16_ohm_m2": 6.18, "spin_polarisation_of_current_percent": 27}, "structure": {"cell": {"a": 2.745, "b": 3.907, "c": 8.263}, "sites": [["Ru", "2a", 0, 0, 0], ["Pt", "4i", 0, 0, 0.3362]], "relaxed_in": "r²SCAN", "starting_structure": "a calculated one, made by putting other elements into a structure from the Materials Project or the Crystallography Open Database and relaxing it with the learned potential PET-OMat"}, "ground_state": {"method": "r²SCAN", "program": "dft", "energy_above_hull_meV_per_atom": 46, "magnetic_order": "ferromagnetic"}, "notes_on_the_results": {"notes": ["The plasma frequency is 7.47 eV along a, 6.43 along c and 6.39 along b, with a root mean square of 6.78.", "The resistivity times λ is 4.67 × 10⁻¹⁶ Ω m² along a, 6.13 along b and 6.18 along c, with a harmonic mean of 5.57.", "The mean plasma frequency is 5.39 eV for the majority spin and 4.11 eV for the minority spin, which add in squares. In these sums the two spins have 0.88 and 0.34 states per eV and atom, with root-mean-square velocities of 4.33 and 5.28 × 10⁵ m/s. With one relaxation time, the current's spin polarisation is 27%, in favour of the majority spin.", "The remaining notes are on the crystal's structure and ground state.", "Another structure of this formula, one from Alexandria in space group I4/mmm, lies 18 meV per atom below the crystal."]}, "run_times": {"this_property": ["r²SCAN single point with band energies, 12 runs (3 atoms, 4,608 k-points, spin-polarised): from 14 s (bands at 711 k-points) to 21 s (bands at 320 k-points) on 16 vCPUs (AMD EPYC), summing to 3.5 min.", "BoltzTraP2, band interpolation and Boltzmann transport, 3 runs (3 atoms, 13 bands): from 32 s (249 irreducible k-points) to 42 s (1,734 irreducible k-points) on 4 vCPUs (AMD EPYC), summing to 1.9 min.", "BoltzTraP2, band interpolation and Boltzmann transport (3 atoms, 13 bands, 5,117 irreducible k-points): 2.9 min on 32 vCPUs (AMD EPYC).", "Together these used 2.6 vCPU-hours."]}}